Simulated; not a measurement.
{"formula": "Dy2Co3Si5", "space_group": "Ibam", "property": "plasma frequency and Fermi velocity", "method": {"name": "r²SCAN", "program": "Our DFT code and BoltzTraP2 26.3.1", "known_error": "In our tests on 28 metals, its plasma frequencies missed the measured ones by 13% in the median and were mostly too high, most of all in the magnets Fe and FeSn, at 1.7 and 2.6 times the measured."}, "notes": ["BoltzTraP2 interpolated the bands from 6141 irreducible k-points. The sums over the Fermi surface are at 300 K, without spin–orbit coupling. The plasma frequency is Drude's, unscreened. All electrons are taken to have one mean free path λ, which isn't calculated. Correlations that make electrons heavier are left out.", "These are the figures of the magnetic order that is given, and can change much with that order.", "The remaining notes are on the crystal's structure and ground state.", "Dy is calculated as trivalent, with its 4f electrons held in the core, so their moment and levels are left out. Its PAW file is pslibrary's, regenerated with an added f projector that was set by agreement with VASP.", "r²SCAN can give a metal moments that are too large, or that the real one lacks, and can choose the wrong order."], "values": {"plasma_frequency_eV": 2.72, "rms_fermi_velocity_1e5_m_per_s": 3.03, "resistivity_times_mean_free_path_1e-16_ohm_m2": 21.9, "lowest_plasma_frequency_eV": 2.4, "highest_plasma_frequency_eV": 3.03, "resistivity_times_mean_free_path_along_best_axis_1e-16_ohm_m2": 18.7, "resistivity_times_mean_free_path_along_worst_axis_1e-16_ohm_m2": 27.3, "spin_polarisation_of_current_percent": 14}, "structure": {"cell": {"a": 9.438, "b": 11.209, "c": 5.519}, "sites": [["Dy", "8j", 0.234, 0.3663, 0], ["Co", "4a", 0, 0, 0.25], ["Co", "8j", 0.1089, 0.6379, 0], ["Si", "4b", 0.5, 0, 0.25], ["Si", "8g", 0, 0.2278, 0.25], ["Si", "8j", 0.1569, 0.1006, 0]], "relaxed_in": "r²SCAN", "starting_structure": "a calculated one from the Materials Project"}, "ground_state": {"method": "r²SCAN", "program": "our DFT code", "energy_above_hull_meV_per_atom": 0, "magnetic_order_without_4f_moments": "ferromagnetic"}, "notes_on_the_results": {"notes": ["The plasma frequency is 3.03 eV along c, 2.68 along b and 2.40 along a, with a root mean square of 2.72.", "The resistivity times λ is 18.7 × 10⁻¹⁶ Ω m² along c, 21.3 along b and 27.3 along a, with a harmonic mean of 21.9.", "The mean plasma frequency is 2.05 eV for the majority spin and 1.78 eV for the minority spin, which add in squares. In these sums the two spins have 0.21 and 0.24 states per eV and atom, with root-mean-square velocities of 3.38 and 2.70 × 10⁵ m/s. With one relaxation time, the current's spin polarisation is 14%, in favour of the majority spin."]}, "run_times": {"this_property": ["Our DFT code, r²SCAN single point with band energies, 29 runs (20 atoms, 384 k-points, spin-polarised): from 44 s (bands at 54 k-points) to 2.1 min (bands at 438 k-points) on 16 vCPUs, summing to 37 min.", "BoltzTraP2, band interpolation and Boltzmann transport, 5 runs (20 atoms): from 3 s (13 bands, 54 irreducible k-points) to 27 s (16 bands, 2,178 irreducible k-points) on 4 vCPUs (AMD EPYC), summing to 47 s.", "BoltzTraP2, band interpolation and Boltzmann transport (20 atoms, 16 bands, 6,141 irreducible k-points): 2.4 min on 32 vCPUs (AMD EPYC).", "Together these used 11 vCPU-hours."]}}